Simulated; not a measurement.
{"formula": "Ti6GaC4", "space_group": "Cmcm", "property": "plasma frequency and Fermi velocity", "method": {"name": "r²SCAN", "program": "The DFT code and BoltzTraP2 26.3.1", "known_error": "In our tests on 28 metals, its plasma frequencies missed the measured ones by 13% in the median and were mostly too high, most of all in the magnets Fe and FeSn, at 1.7 and 2.6 times the measured."}, "notes": ["BoltzTraP2 interpolated the bands from 408 irreducible k-points. The sums over the Fermi surface are at 300 K, without spin–orbit coupling. The plasma frequency is Drude's, unscreened. All electrons are taken to have one mean free path λ, which isn't calculated. Correlations that make electrons heavier are left out."], "structure": {"cell": {"a": 3.119, "b": 10.347, "c": 16.3}, "sites": [["Ti", "4a", 0, 0, 0], ["Ti", "4c", 0, 0.1413, 0.25], ["Ti", "8f", 0, 0.274, 0.5774], ["Ti", "8f", 0, 0.465, 0.1479], ["Ga", "4c", 0, 0.8398, 0.25], ["C", "8f", 0, 0.091, 0.1217], ["C", "8f", 0, 0.3613, 0.0402]], "relaxed_in": "r²SCAN", "starting_structure": "a calculated one from the Alexandria database"}, "values": {"plasma_frequency_eV": 3.14, "rms_fermi_velocity_1e5_m_per_s": 3.27, "resistivity_times_mean_free_path_1e-16_ohm_m2": 17.5, "lowest_plasma_frequency_eV": 2.45, "highest_plasma_frequency_eV": 3.87, "resistivity_times_mean_free_path_along_best_axis_1e-16_ohm_m2": 12.7, "resistivity_times_mean_free_path_along_worst_axis_1e-16_ohm_m2": 25.1}, "ground_state": {"method": "r²SCAN", "program": "dft", "energy_above_hull_meV_per_atom": 16, "magnetic_order": "none"}, "notes_on_the_results": {"notes": ["The plasma frequency is 3.87 eV along a, 2.94 along b and 2.45 along c, with a root mean square of 3.14.", "The resistivity times λ is 12.7 × 10⁻¹⁶ Ω m² along a, 19.1 along b and 25.1 along c, with a harmonic mean of 17.5."]}, "run_times": {"this_property": ["r²SCAN single point with band energies, 5 runs (22 atoms, 216 k-points): from 17 s (bands at 72 k-points) to 41 s (bands at 408 k-points) on 16 vCPUs (AMD EPYC), summing to 2.3 min.", "BoltzTraP2, band interpolation and Boltzmann transport, 3 runs (22 atoms): from 4 s (7 bands, 72 irreducible k-points) to 6 s (9 bands, 408 irreducible k-points) on 4 vCPUs (Intel Xeon), summing to 14 s.", "Together these used 38 vCPU-minutes."]}}